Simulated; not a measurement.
{"formula": "NaBaRhH6", "space_group": "F-43m", "property": "refractive index and optical absorption", "method": {"name": "r²SCAN by independent particles, moved to HSE06's gap, without excitons, local fields, phonons or spin–orbit coupling", "program": "dft", "known_error": "In our tests on 54 crystals with direct gaps over 1.2 eV, it missed the refractive index measured below the gap by 3% on average, while Abbe numbers were about a quarter too high, and absorption near the edge was often only half the measured."}, "notes": ["If this gap lies between the filled and the empty d levels of Rh, excitations within that shell can absorb light far below it.", "The onsets share the error of HSE06's gap. In our tests on 13 compounds of Ru, Rh or Os without moments, to which it gave under 2.3 eV, HSE06's gap was always wider than the measured one, by 0.35 eV on average.", "The remaining notes are on the crystal's structure and ground state.", "The gap in r²SCAN is typically 20 to 30% too narrow, by our tests."], "values": {"refractive_index_at_long_wavelengths": 1.92, "electronic_permittivity": 3.68, "refractive_index_at_589_nm": 1.97, "abbe_number": 24, "onset_of_direct_absorption_at_1_per_μm_eV": 4.57, "onset_above_band_gap_eV": 0.2, "onset_of_direct_absorption_at_10_per_μm_eV": 4.86, "direct_absorption_at_589_nm_per_μm": 0, "efficiency_of_an_ideal_solar_cell_0.5_μm_thick_by_direct_absorption_percent": 0.0}, "structure": {"cell": {"a": 7.775}, "sites": [["Na", "4a", 0, 0, 0], ["Ba", "4b", 0.5, 0.5, 0.5], ["Rh", "4c", 0.25, 0.25, 0.25], ["H", "24g", 0.0364, 0.25, 0.25]], "relaxed_in": "r²SCAN", "starting_structure": "a calculated one, made by putting other elements into a structure from the Materials Project or the Crystallography Open Database and relaxing it with the learned potential PET-OMat"}, "ground_state": {"method": "r²SCAN", "program": "dft", "energy_above_hull_meV_per_atom": 0, "magnetic_order": "none"}, "notes_on_the_results": {"notes": ["Every transition is moved up by 0.98 eV, which makes the least direct gap 4.37 eV, as in HSE06. That is also its band gap.", "The transition across r²SCAN's least direct gap, at X, is weak: its Kane energy 2|p|²/m is 0.03 eV, as a mean over polarisations. That is summed over the 2 transitions within about 0.03 eV of the lowest. The first transition at that point whose mean Kane energy is 1 eV or more lies 0.39 eV higher.", "Up to 11 eV, the mean ε₂, smoothed by 0.1 eV, has peaks of 6.7 at 6.1 eV, 7.5 at 8.1 eV and 2.5 at 10.0 eV."]}, "run_times": {"this_property": ["HSE06 single point (9 atoms, 4×4×4 k-mesh): 5 s on 16 vCPUs (AMD EPYC).", "r²SCAN single point with independent-particle optics (9 atoms, 5×5×5 k-mesh, 58 bands, k·p interpolation between the k-points): 24 s on 4 vCPUs (Intel Xeon).", "r²SCAN single point with independent-particle optics (9 atoms, 5×5×5 k-mesh, 1 k-point for the optics, 25 empty bands): 6 s on 4 vCPUs (Intel Xeon).", "Together these used 3.3 vCPU-minutes."]}}